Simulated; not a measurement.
{"formula": "SrCd(OH)2Cl2", "space_group": "P3m1", "property": "Bader charges", "method": {"name": "r²SCAN+rVV10, with Bader's analysis of the density", "program": "our DFT code", "known_error": "In our tests on over 100 crystals, our DFT code's and VASP's mean charges of an element differed by 0.01 e in the median, and by about 0.3 e at most, in perchlorates, where our DFT code's match a calculation with all the electrons."}, "notes": ["Sites are numbered by element in the order of the structure's list, and are given only where an element's atoms differ by 0.05 e or more.", "A Bader charge is not an oxidation state: in a salt it's usually smaller, and in an alloy it also counts how the atoms share the space.", "Our own script averages the atoms' charges, and gives any maximum of the density on a bond between two like atoms of a non-metal or metalloid to those atoms.", "The remaining notes are on the crystal's structure and ground state.", "The gap in r²SCAN+rVV10 is typically 20 to 30% too narrow, by our tests."], "values": {"mean_charges_e": {"Sr": 1.61, "Cd": 1.32, "O": -1.29, "H": 0.58, "Cl": -0.75}, "charges_of_unlike_sites_e": {"O1": -1.37, "O2": -1.21, "Cl1": -0.7, "Cl2": -0.8}, "mean_basin_volumes_Å3": {"Sr": 17.1, "Cd": 16.3, "O": 16.5, "H": 2.4, "Cl": 29.4}}, "structure": {"cell": {"a": 3.91, "c": 9.817}, "sites": [["Sr", "1a", 0, 0, 0], ["Cd", "1b", "1/3", "2/3", 0.4963], ["O", "1c", "2/3", "1/3", 0.0818], ["O", "1c", "2/3", "1/3", 0.5569], ["H", "1c", "2/3", "1/3", 0.1803], ["H", "1c", "2/3", "1/3", 0.6556], ["Cl", "1a", 0, 0, 0.3276], ["Cl", "1b", "1/3", "2/3", 0.8037]], "relaxed_in": "r²SCAN+rVV10", "starting_structure": "a calculated one from the Open Quantum Materials Database"}, "ground_state": {"method": "r²SCAN+rVV10", "program": "our DFT code", "energy_above_hull_meV_per_atom": 34, "magnetic_order": "none"}, "run_times": {"this_property": ["Our DFT code, r²SCAN+rVV10 single point with Bader charges (8 atoms, 400 k-points): 24 s on 4 vCPUs (Intel Xeon)."]}}